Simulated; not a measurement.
{"formula": "GaAl2C", "space_group": "P6_3/mmc", "property": "phonon-limited electrical resistivity", "method": {"name": "Harmonic phonons and their coupling to the electrons by linear response in r²SCAN, without spin–orbit coupling, and then the Boltzmann equation, whose result our own script scales to the converged plasma energy", "program": "dft", "known_error": "In our tests it gave 0.35 to 1.6 times the measured resistivities of 37 compounds, and typically 0.85 times."}, "notes": ["The mesh of phonons stands for a supercell 12 Å wide. The electrons' smearing of 0.4 eV, with which the phonons were calculated, can hide a weak charge-density wave. For the sums over the Fermi surface, the phonons and their coupling were interpolated onto a much denser mesh.", "The resistivity that is given without an axis is the inverse of the conductivity's mean over directions, the mean free path is a mean too, and the plasma energy a root mean square.", "The wire is a square one along the best of three directions at right angles, whose walls scatter every electron diffusely. Wires in other directions may differ: in our two tests on cubic metals, they gave up to 7% more in NiAl, and about twice as much in ReO₃.", "In our tests on 20 superconductors, λ in r²SCAN was typically 1.5 times the value inferred from experiment."], "structure": {"cell": {"a": 3.053, "c": 13.224}, "sites": [["Ga", "2c", "1/3", "2/3", 0.25], ["Al", "4f", "1/3", "2/3", 0.5784], ["C", "2a", 0, 0, 0]], "relaxed_in": "r²SCAN", "starting_structure": "a calculated one from the Alexandria database"}, "values": {"resistivity_300K_microohm_cm": 19, "resistivity_by_axis_300K_microohm_cm": {"a": 14, "c": 61}, "resistivity_rise_300K_percent_per_K": 0.36, "resistivity_77K_microohm_cm": 3.6, "resistivity_of_8nm_wire_along_best_of_three_axes_300K_microohm_cm": 25, "current_weighted_mean_free_path_300K_nm": 9.7, "drude_lifetime_300K_fs": 8.2, "electronic_thermal_conductivity_by_wiedemann_franz_300K_W_per_m_K": 39, "plasma_energy_eV": 5.6, "plasma_energy_by_axis_eV": {"a": 6.5, "c": 3.3}, "root_mean_square_fermi_speed_1e6_m_per_s": 1.05, "states_of_both_spins_at_fermi_level_per_eV_per_atom": 0.15, "electron_phonon_coupling_lambda": 0.64, "transport_electron_phonon_coupling": 0.55, "phonon_energy_below_which_half_of_the_transport_coupling_lies_meV": 9.7, "phonon_energy_below_which_half_of_the_resistivity_at_77K_lies_meV": 8.2}, "ground_state": {"method": "r²SCAN", "program": "dft", "energy_above_hull_meV_per_atom": 80, "magnetic_order": "none"}, "notes_on_the_results": {"notes": ["In μΩ cm, the resistivity is 1207 times the transport coupling, λ_tr, over the square of the plasma energy in eV, times 0.96 for how fully 300 K excites the phonons, and times 0.93 for the rest: the current favours the states that scatter least, and the bands change within kT of the Fermi level. The rise with temperature and the value at 77 K are by Ziman's formula, which at 77 K lay 10 to 80% above the full Boltzmann equation in our tests.", "The mean free path isn't scaled to the converged plasma energy, and its convergence with the mesh for the Fermi surface wasn't checked. With an eighth of the points on the mesh for the Fermi surface, the resistivity comes out 1% higher, and the wire's differs by 1%. The full mesh's density of states is within 3% of the converged one. The phonons' own mesh wasn't refined. At q = (0, 0, 0.5) and q = (0.5, 0, 0.5) in the reciprocal axes of the cell that is given, where a distortion would double the primitive cell, the phonons are merely interpolated, so an instability there could be missed."]}, "run_times": {"this_property": ["r²SCAN single point, 2 runs (8 atoms): 3 s (128 k-points) and 5 s (1,024 k-points) on 4 vCPUs (AMD EPYC).", "r²SCAN relaxation (8 atoms, 432 k-points, 5 steps): 5 s on 16 vCPUs (AMD EPYC).", "r²SCAN DFPT electron–phonon coupling with its ground state, Boltzmann resistivity and Eliashberg equations (8 atoms, 432 k-points, 16-point q-mesh, 8,192-point fine k- and q-mesh): 19 min on 16 vCPUs (AMD EPYC).", "Together these used 5.0 vCPU-hours."]}}